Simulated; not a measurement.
{"material": "amorphous SiO₂/largely crystalline HfO₂ with an oxide layer of 50% Be and 50% Zr", "family": "dipole layers between amorphous silica and largely crystalline hafnia", "design": {"dopant": "Zr", "codopant": "Be", "share": 50}, "added_cations_1e14_per_cm2": {"Be": 3.63, "Zr": 3.63}, "method": "Learned potentials made this structure. NEP89 quenched the two films, and PET-MAD relaxed them, and then, with every mass set to 25 u, melted the middle of the stack at 5000 K, held it at 3200 K for 4.5 ps, cooled it to 1400 K in 9 ps and then to 100 K, and relaxed it. r²SCAN at 500 eV (PAW, Γ point, dipole correction) then relaxed it for up to 12 steps, towards 0.12 eV/Å. Atoms tagged 0 stayed where the potentials put them, and those tagged 2 moved as one body. The undoped stacks' and crystalline oxides' values were calculated beforehand in the DFT code, with the same PAW files. A threshold shift is the vacuum step of a blank, which is the same stack with a layer of HfO₂, less this stack's.", "check_against_measurements": "This method missed its check: for six elements, differences between mean shifts were 0.32 V off, where 0.25 was allowed and predicting no change gives 0.44. That supports a large change's direction, and not its size. The other quantities are unchecked. No measured shift was compared for Be. No measured shift was compared for Zr.", "limits": "There is no silicon channel, gate metal or fixed charge, and the layer was put at the interface by hand. The potentials have no explicit long-range electrostatics. PET-MAD's energies favour large dipoles more than r²SCAN's do, so it probably exaggerates differences between layers. The slab's free faces can set its gap. The melt's height is fixed by an assumed volume for each oxide, which the added thickness mostly repeats.", "note": "This is one small glass. Its step scatters from glass to glass by 0.6 to 1.2 V, depending on the layer, so only the mean of many is a prediction. A state's shares are as the DFT code divides it among the atoms, and another division would give other shares.", "zero_of_the_shifts": "The blank only adds HfO₂ to HfO₂, which should shift nothing, yet its vacuum step lies 0.26 ± 0.05 V from that of the stack with no layer, for an unknown cause. So the zero of these shifts is unsure by about that much, and those from the blank were mostly more negative than the measured ones.", "threshold_shift_of_all_cells_V": {"mean": 0.034, "standard_error": 0.067, "cells": 128, "mean_from_the_stack_with_no_layer": 0.299}, "r2SCAN": {"vacuum_step_hafnia_less_silica_eV": -1.657, "slab_gap_eV": 4.087, "highest_filled_state_shares": {"O": 0.94, "Si": 0.0, "Hf": 0.01, "Be": 0.02, "Zr": 0.03}, "lowest_empty_state_shares": {"O": 0.4, "Si": 0.0, "Hf": 0.6, "Be": 0.0, "Zr": 0.0}, "threshold_shift_V": 0.361, "largest_force_left_eV_per_angstrom": 0.059, "dopants": {"Be": {"effective_coordination_number": 3.22, "oxygen_bond_angstrom": 1.588, "share_of_its_oxygens_on_Si": 0.5, "share_of_its_oxygens_on_Hf": 0.5}, "Zr": {"effective_coordination_number": 4.56, "oxygen_bond_angstrom": 2.048, "share_of_its_oxygens_on_Si": 0.38, "share_of_its_oxygens_on_Hf": 0.38}}, "Si_O_Si_bridges": 42, "oxygens_on_one_Si": 12, "O_O_bonds": 0}, "structure_from_the_learned_potentials": {"cell_angstrom": [10.5, 10.5, 28.0], "elements": "O O Si O O O O Si O O O Si O O O Si O Si Si O O O O O O O Si O Si Si O O O Si O O Si O Si O Si O O O O Si O O Si O Si O O O O Si O O Si O O Si Si O O Si Si O Si Si O O O O Hf O O O O O O O O O Hf Hf O Hf Hf O O Hf O Hf O O O Hf O Hf Hf O O O O O O Hf Hf O O O Hf Hf O O Hf O Hf O O Hf O O O Hf O O O O Hf Hf O Hf O O O Hf O O O O Hf Hf Be O O O O O O Zr O O O Zr Be Zr Zr O Be O Be O", "tags": "10001001100001100100101100100110101011111001100111110011100001001111001122121112221222121112211211212121222122111212121122221221111222112111212111111111111111111111", "positions_angstrom": [[6.319, 9.342, 9.637], [10.329, 9.98, 5.267], [3.38, 1.358, 5.97], [6.757, 5.049, 8.164], [2.842, 5.853, 14.848], [6.169, 8.656, 5.467], [4.841, 9.188, 7.649], [2.21, 9.54, 10.528], [2.685, 8.114, 11.106], [3.032, 5.545, 5.042], [8.821, 7.913, 5.343], [7.364, 7.682, 6.01], [7.902, 3.769, 6.195], [7.623, 7.331, 10.209], [3.002, 2.197, 10.116], [0.332, 0.782, 6.085], [10.494, 8.426, 7.375], [4.077, 2.174, 8.964], [10.331, 9.633, 8.464], [9.469, 2.91, 8.191], [9.364, 4.399, 10.697], [4.723, 3.605, 8.791], [5.648, 5.484, 10.356], [5.344, 1.1, 9.323], [10.488, 4.592, 6.487], [1.016, 7.548, 5.076], [10.201, 3.548, 9.574], [3.54, 8.05, 5.704], [9.413, 3.357, 6.63], [3.72, 7.285, 12.059], [9.812, 5.515, 13.17], [0.295, 0.471, 7.689], [0.412, 2.296, 10.342], [10.304, 8.426, 5.745], [3.463, 8.047, 13.475], [1.853, 0.997, 5.65], [2.495, 7.42, 14.622], [5.016, 0.849, 13.971], [1.785, 1.928, 11.163], [2.019, 5.176, 17.234], [0.698, 0.21, 15.777], [9.912, 2.078, 5.763], [6.963, 6.157, 5.707], [6.823, 3.06, 10.181], [0.822, 4.59, 8.956], [3.625, 4.202, 5.808], [1.872, 6.428, 7.207], [0.89, 9.331, 9.636], [7.591, 8.483, 9.09], [3.526, 9.935, 9.671], [6.071, 4.251, 9.416], [8.227, 3.388, 12.899], [3.558, 1.579, 7.577], [3.666, 2.724, 5.118], [3.301, 5.755, 12.154], [4.983, 9.977, 9.045], [1.869, 0.313, 11.494], [4.324, 0.111, 5.503], [2.386, 6.914, 5.724], [5.187, 4.408, 6.176], [7.48, 7.823, 7.61], [6.534, 6.558, 11.159], [4.714, 9.126, 6.048], [2.556, 3.998, 7.032], [5.362, 7.545, 11.791], [8.75, 4.73, 12.208], [10.22, 6.112, 14.63], [2.642, 3.507, 15.366], [6.7, 4.818, 6.553], [1.29, 4.928, 7.443], [7.479, 5.767, 12.18], [8.831, 9.542, 9.07], [6.359, 5.684, 22.894], [1.109, 8.438, 21.133], [3.005, 3.319, 17.373], [1.101, 5.71, 20.942], [0.902, 7.253, 14.264], [8.085, 9.962, 17.045], [0.184, 4.86, 15.57], [4.613, 8.44, 21.121], [4.611, 0.465, 20.936], [6.359, 0.434, 22.889], [1.324, 10.346, 17.288], [2.856, 5.685, 22.888], [9.862, 9.558, 21.431], [8.107, 1.721, 22.526], [6.36, 4.918, 19.28], [8.108, 6.97, 22.523], [1.147, 1.001, 18.915], [2.979, 1.911, 19.04], [2.806, 9.885, 19.337], [4.609, 1.723, 22.52], [4.608, 3.188, 21.131], [4.611, 0.782, 18.829], [8.088, 4.464, 17.26], [9.859, 8.123, 22.958], [4.437, 9.899, 17.354], [8.048, 0.663, 18.772], [6.357, 8.125, 22.945], [4.451, 5.775, 18.869], [4.609, 6.975, 22.515], [7.7, 7.429, 17.746], [6.357, 2.875, 22.955], [8.372, 8.888, 13.542], [1.105, 3.186, 21.13], [9.856, 5.681, 22.894], [8.115, 8.435, 21.133], [9.613, 8.424, 17.535], [9.854, 4.305, 21.424], [9.855, 2.873, 22.951], [4.806, 7.417, 17.731], [9.967, 4.506, 19.045], [8.221, 5.741, 18.806], [2.855, 4.306, 21.424], [9.735, 9.755, 19.145], [2.862, 8.124, 22.945], [2.851, 8.51, 17.826], [9.862, 0.432, 22.902], [9.738, 3.137, 17.241], [1.027, 7.672, 17.512], [2.856, 2.874, 22.95], [2.862, 9.557, 21.42], [8.114, 0.459, 20.945], [4.61, 5.71, 20.938], [9.722, 1.84, 18.909], [1.107, 1.721, 22.522], [2.863, 0.433, 22.887], [6.376, 3.312, 15.306], [5.83, 9.214, 15.295], [6.362, 9.795, 19.149], [6.361, 3.299, 17.197], [6.359, 4.306, 21.425], [8.105, 3.182, 21.131], [1.106, 6.972, 22.522], [8.022, 1.943, 17.046], [4.931, 3.516, 12.92], [8.106, 5.709, 20.942], [1.13, 5.996, 18.817], [4.454, 1.813, 16.862], [2.823, 7.076, 19.254], [1.104, 0.463, 20.942], [9.795, 7.006, 19.028], [6.365, 9.558, 21.42], [6.244, 8.767, 17.209], [1.837, 4.903, 15.713], [4.712, 4.479, 17.36], [2.9, 8.51, 15.771], [6.673, 0.91, 11.921], [10.249, 9.398, 15.556], [1.13, 2.603, 17.579], [10.054, 1.393, 15.887], [3.197, 4.142, 13.407], [9.201, 7.122, 15.421], [7.657, 0.887, 14.565], [1.986, 2.874, 12.432], [6.796, 9.971, 13.526], [6.478, 1.636, 10.589], [6.54, 2.527, 13.511], [3.978, 0.137, 15.383], [2.019, 0.489, 14.91], [9.365, 8.489, 14.608], [2.882, 4.498, 19.352], [8.466, 0.877, 15.898], [6.302, 1.915, 18.87]]}, "structure_after_r2SCAN": {"cell_angstrom": [10.5, 10.5, 28.0], "elements": "O O Si O O O O Si O O O Si O O O Si O Si Si O O O O O O O Si O Si Si O O O Si O O Si O Si O Si O O O O Si O O Si O Si O O O O Si O O Si O O Si Si O O Si Si O Si Si O O O O Hf O O O O O O O O O Hf Hf O Hf Hf O O Hf O Hf O O O Hf O Hf Hf O O O O O O Hf Hf O O O Hf Hf O O Hf O Hf O O Hf O O O Hf O O O O Hf Hf O Hf O O O Hf O O O O Hf Hf Be O O O O O O Zr O O O Zr Be Zr Zr O Be O Be O", "tags": "10001001100001100100101100100110101011111001100111110011100001001111001122121112221222121112211211212121222122111212121122221221111222112111212111111111111111111111", "positions_angstrom": [[6.323, 9.32, 9.632], [10.329, 9.98, 5.267], [3.38, 1.358, 5.97], [6.757, 5.049, 8.164], [2.918, 5.798, 14.758], [6.169, 8.656, 5.467], [4.841, 9.188, 7.649], [2.219, 9.522, 10.511], [2.709, 8.085, 11.052], [3.032, 5.545, 5.042], [8.821, 7.913, 5.343], [7.364, 7.682, 6.01], [7.902, 3.769, 6.195], [7.657, 7.314, 10.196], [3.004, 2.177, 10.098], [0.332, 0.782, 6.085], [10.494, 8.426, 7.375], [4.087, 2.167, 8.958], [10.331, 9.633, 8.464], [9.469, 2.91, 8.191], [9.349, 4.396, 10.644], [4.723, 3.605, 8.791], [5.676, 5.469, 10.352], [5.36, 1.091, 9.302], [10.488, 4.592, 6.487], [1.016, 7.548, 5.076], [10.21, 3.536, 9.557], [3.54, 8.05, 5.704], [9.413, 3.357, 6.63], [3.765, 7.265, 11.986], [9.857, 5.481, 13.08], [0.295, 0.471, 7.689], [0.41, 2.278, 10.318], [10.304, 8.426, 5.745], [3.51, 8.023, 13.4], [1.853, 0.997, 5.65], [2.548, 7.355, 14.523], [5.05, 0.744, 13.866], [1.778, 1.904, 11.131], [2.105, 5.083, 17.128], [0.749, 0.127, 15.658], [9.912, 2.078, 5.763], [6.963, 6.157, 5.707], [6.845, 3.04, 10.152], [0.837, 4.576, 8.954], [3.625, 4.202, 5.808], [1.872, 6.428, 7.207], [0.902, 9.315, 9.618], [7.603, 8.474, 9.087], [3.542, 9.94, 9.676], [6.082, 4.236, 9.407], [8.263, 3.351, 12.848], [3.558, 1.579, 7.577], [3.666, 2.724, 5.118], [3.376, 5.727, 12.074], [4.992, 9.968, 9.044], [1.868, 0.295, 11.473], [4.324, 0.111, 5.503], [2.386, 6.914, 5.724], [5.187, 4.408, 6.176], [7.48, 7.823, 7.61], [6.572, 6.54, 11.141], [4.714, 9.126, 6.048], [2.556, 3.998, 7.032], [5.408, 7.546, 11.753], [8.764, 4.702, 12.162], [10.296, 6.062, 14.527], [2.707, 3.434, 15.254], [6.7, 4.818, 6.553], [1.29, 4.928, 7.443], [7.496, 5.743, 12.173], [8.833, 9.543, 9.074], [6.403, 5.552, 22.767], [1.153, 8.306, 21.007], [3.057, 3.193, 17.242], [1.145, 5.579, 20.816], [0.969, 7.194, 14.134], [8.133, 9.839, 16.909], [0.285, 4.816, 15.45], [4.657, 8.308, 20.995], [4.656, 0.333, 20.81], [6.404, 0.302, 22.763], [1.359, 10.259, 17.172], [2.901, 5.554, 22.761], [9.906, 9.426, 21.304], [8.152, 1.589, 22.4], [6.408, 4.78, 19.151], [8.152, 6.838, 22.397], [1.203, 0.894, 18.802], [3.037, 1.785, 18.918], [2.85, 9.763, 19.217], [4.653, 1.591, 22.394], [4.652, 3.057, 21.005], [4.668, 0.659, 18.709], [8.154, 4.342, 17.135], [9.903, 7.991, 22.832], [4.499, 9.771, 17.244], [8.095, 0.527, 18.649], [6.401, 7.994, 22.819], [4.494, 5.643, 18.745], [4.653, 6.843, 22.389], [7.741, 7.301, 17.626], [6.401, 2.744, 22.828], [8.393, 8.786, 13.443], [1.149, 3.054, 21.004], [9.9, 5.549, 22.767], [8.159, 8.303, 21.007], [9.668, 8.299, 17.408], [9.898, 4.173, 21.297], [9.9, 2.742, 22.825], [4.856, 7.29, 17.621], [10.01, 4.385, 18.945], [8.264, 5.62, 18.679], [2.9, 4.174, 21.297], [9.772, 9.626, 19.029], [2.906, 7.993, 22.818], [2.921, 8.375, 17.732], [9.906, 0.301, 22.776], [9.779, 3.002, 17.147], [1.085, 7.571, 17.416], [2.9, 2.743, 22.824], [2.906, 9.426, 21.293], [8.159, 0.328, 20.819], [4.654, 5.578, 20.812], [9.762, 1.714, 18.794], [1.151, 1.59, 22.396], [2.908, 0.302, 22.761], [6.389, 3.212, 15.202], [5.872, 9.109, 15.175], [6.416, 9.659, 19.025], [6.418, 3.18, 17.089], [6.403, 4.175, 21.299], [8.15, 3.05, 21.004], [1.15, 6.84, 22.396], [8.055, 1.814, 16.931], [4.959, 3.413, 12.783], [8.15, 5.578, 20.815], [1.177, 5.878, 18.699], [4.517, 1.687, 16.755], [2.873, 6.944, 19.155], [1.148, 0.331, 20.815], [9.84, 6.877, 18.888], [6.41, 9.426, 21.294], [6.293, 8.634, 17.08], [1.915, 4.832, 15.608], [4.761, 4.342, 17.254], [2.936, 8.425, 15.686], [6.716, 0.848, 11.832], [10.306, 9.319, 15.426], [1.177, 2.508, 17.484], [10.102, 1.306, 15.775], [3.255, 4.098, 13.308], [9.281, 7.061, 15.339], [7.694, 0.799, 14.453], [1.976, 2.866, 12.388], [6.829, 9.881, 13.41], [6.501, 1.604, 10.522], [6.581, 2.444, 13.403], [4.026, 0.022, 15.276], [2.076, 0.409, 14.801], [9.397, 8.426, 14.505], [2.935, 4.364, 19.234], [8.51, 0.773, 15.773], [6.358, 1.784, 18.769]]}, "run_times": ["melt and quench of 2 cells with the learned potential PET-MAD, 64 runs (164 atoms): 2,131 to 5,766 s each on 4 vCPUs (AMD EPYC, Intel Xeon).", "r²SCAN relaxation, 128 runs (164 atoms): 101 to 643 s each on 16 vCPUs (AMD EPYC, Intel Xeon).", "HSE06 single point, 4 runs (164 atoms): 531 to 794 s each on 16 vCPUs (AMD EPYC, Intel Xeon)."]}